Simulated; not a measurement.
{"formula": "CaZnSbF", "space_group": "P4/nmm", "property": "Seebeck coefficient against doping and temperature", "of": {"carriers": "holes"}, "method": {"name": "Boltzmann equation at a constant relaxation time, on r²SCAN's bands with spin–orbit coupling", "program": "The DFT code and BoltzTraP2 26.3.1", "known_error": "In our tests on 18 doped crystals with gaps under 1 eV in r²SCAN, it missed 76 measured coefficients by 24 μV/K in the median, and nine in ten by under 100. Our checks add no k-points between the lines that a note describes, so a value can occasionally be off by several times what they show, above all where many bands cross near an edge, as in a supercell."}, "notes": ["The undoped values hang on the gap, and the coefficient above all on the assumption that electrons and holes have the same relaxation time. At 300 K they hold only for a perfect crystal, since a real one's defects can outnumber so few carriers.", "Each mass is that of one parabolic band with as many holes and the same conductivity or Seebeck coefficient. Those are of the holes alone, and count the undoped crystal's own among them.", "While one sign of carrier conducts, the coefficient depends on how the relaxation time changes with energy, and not on its length. The second set of values has scattering in proportion to the density of states, which in doped crystals missed measurements by more, nearly always falling short, and sometimes had the wrong sign.", "The highest power factor is sought among the dopings of 10¹⁷ to 10²¹ per cm³ that give the coefficient the carriers' own sign, and leave the Fermi level within 0.5 eV of the gap.", "Doping only moves the Fermi level in the static crystal's bands, which is crude at 10²¹ per cm³. Phonon drag and polarons are left out, and whether the crystal can be so doped or so heated isn't calculated.", "The remaining notes are on the crystal's structure and ground state.", "With spin–orbit coupling a gap in r²SCAN is usually too narrow, so it needn't be nearer the real one than the gap without."], "caution": "Some of these results are doubtful; see the notes after them.", "structure": {"origin_choice": 2, "cell": {"a": 4.162, "c": 9.204}, "sites": [["Ca", "2c", 0.25, 0.25, 0.3717], ["Zn", "2a", 0.75, 0.25, 0], ["Sb", "2c", 0.25, 0.25, 0.812], ["F", "2b", 0.75, 0.25, 0.5]], "relaxed_in": "r²SCAN", "starting_structure": "a calculated one from the Alexandria database"}, "values": {"net_doping_per_cm3": [1e+18, 1e+19, 1e+20, 1e+21], "seebeck_coefficient_microvolt_per_K": {"300 K": [476, 281, 139, 58], "600 K": [79, 407, 256, 97], "900 K": [-32, 162, 299, 124]}, "seebeck_coefficient_with_scattering_by_density_of_states_microvolt_per_K": {"300 K": [434, 236, 50, 66], "600 K": [-265, 234, 152, 91], "900 K": [-244, -190, 182, 113]}, "seebeck_coefficient_by_axis_microvolt_per_K": {"a": {"300 K": [476, 281, 139, 58], "600 K": [81, 407, 256, 97], "900 K": [-32, 162, 299, 124]}, "c": {"300 K": [520, 347, 216, 45], "600 K": [-360, 154, 288, 92], "900 K": [-231, -207, 244, 127]}}, "conductivity_over_relaxation_time_1e18_per_ohm_m_s": {"300 K": [0.069, 0.67, 5.8, 58], "600 K": [0.19, 0.62, 5.8, 57], "900 K": [1.2, 1.2, 5.8, 56]}, "conductivity_over_relaxation_time_by_axis_1e18_per_ohm_m_s": {"a": {"300 K": [0.1, 1.0, 8.7, 87], "600 K": [0.29, 0.92, 8.7, 85], "900 K": [1.8, 1.8, 8.7, 84]}, "c": {"300 K": [5.6e-05, 0.00056, 0.0072, 0.11], "600 K": [0.0025, 0.0013, 0.0095, 0.11], "900 K": [0.015, 0.0098, 0.011, 0.11]}}, "undoped_seebeck_coefficient_microvolt_per_K": {"300 K": -234, "600 K": -113, "900 K": -54}, "undoped_seebeck_coefficient_with_scattering_by_density_of_states_microvolt_per_K": {"300 K": -535, "600 K": -327, "900 K": -246}, "undoped_seebeck_coefficient_by_axis_microvolt_per_K": {"a": {"300 K": -229, "600 K": -111, "900 K": -53}, "c": {"300 K": -712, "600 K": -356, "900 K": -230}}, "undoped_conductivity_over_relaxation_time_1e18_per_ohm_m_s": {"300 K": 0.002, "600 K": 0.21, "900 K": 1.3}, "undoped_conductivity_over_relaxation_time_by_axis_1e18_per_ohm_m_s": {"a": {"300 K": 0.0029, "600 K": 0.31, "900 K": 1.9}, "c": {"300 K": 5.8e-05, "600 K": 0.0038, "900 K": 0.016}}, "undoped_carriers_of_each_sign_per_cm3": {"300 K": 9400000000000000.0, "600 K": 1.1e+18, "900 K": 7e+18}, "fermi_level_below_the_valence_band_top_eV": {"300 K": [-0.09, -0.02, 0.07, 0.22], "600 K": [-0.21, -0.11, 0.02, 0.22], "900 K": [-0.25, -0.21, -0.04, 0.21]}, "conductivity_mass_in_electron_masses": {"300 K": [0.41, 0.42, 0.48, 0.49], "600 K": [0.47, 0.47, 0.49, 0.5], "900 K": [0.49, 0.49, 0.49, 0.5]}, "seebeck_mass_in_electron_masses": {"300 K": [0.87, 0.88, 1.2, 2.0], "600 K": [1.4, 1.5, 1.7, 1.7], "900 K": [1.6, 1.6, 1.7, 1.6]}, "highest_power_factor_over_relaxation_time_1e10_W_per_m_K2_s": {"300 K": 32, "600 K": 64, "900 K": 92}, "doping_at_that_power_factor_per_cm3": {"300 K": 5e+20, "600 K": 5e+20, "900 K": 6e+20}, "seebeck_coefficient_at_that_power_factor_microvolt_per_K": {"300 K": 108, "600 K": 144, "900 K": 161}, "gap_of_these_bands_eV": 0.37}, "ground_state": {"method": "r²SCAN", "program": "dft", "energy_above_hull_meV_per_atom": 44, "magnetic_order": "none"}, "notes_on_the_results": {"notes": ["The undoped crystal's own electrons and holes change the coefficient by 10 μV/K or more up to 10¹⁹ per cm³ at 600 K and up to 10¹⁹ at 900 K, and the second set's often at heavier doping and lower temperature too. Those values, of which some even have their sign reversed, hang on the gap, and on giving electrons and holes the same relaxation time. r²SCAN usually makes a gap too narrow. HSE06 gives these bands a gap of 0.76 eV.", "The bands have a gap of 0.37 eV, against a gap of 0.54 eV without spin–orbit coupling.", "Within 0.3 eV of their top, the valence bands have maxima at Z (one valley). Valleys with a barrier of under 15 meV between them count as one. Where two bands cross, the interpolation can make the crossing look like a valley.", "The sums count the calculated bands' states within 1.2 eV of the band edges, with BoltzTraP2's limit on the Fermi function's argument (fd._FD_XMAX) set to 60. For the second set, our script finds the mean squared velocity at each energy in bins of 0.005 meV, on up to eight randomly shifted k-meshes.", "BoltzTraP2 interpolated the bands from 809 k-points that symmetry leaves distinct, and misses further points near the edges by about 1 meV. The crystal's lattice planes lie up to 9.2 Å apart, so each k-point near a band edge was put on a line of 16 across the zone, at right angles to those planes. As a check, the sums were repeated with lines of half as many, and with a Fourier series that is smoother from one line to the next, each time with other random shifts. That changes the given tables of Seebeck coefficients and conductivities by 2% or less, with a coefficient's size taken as at least 86 μV/K and at most 500.", "The values without an axis are for grains of all orientations side by side. It can conduct under 5% as well along c as it does at best, so the coefficient there is of little use, and a few carriers of the other sign can set it.", "The remaining notes are on the crystal's structure and ground state.", "Without spin–orbit coupling, a narrow gap in r²SCAN of a compound of Sb, Te, Hg or Tl can be too wide as well as too narrow."]}, "run_times": {"this_property": ["r²SCAN+SOC single point with band energies, 4 runs (8 atoms, 128 k-points): from 10 s (bands at 40 k-points) to 46 s (bands at 98 k-points) on 16 vCPUs (Intel Xeon), summing to 1.9 min.", "r²SCAN+SOC single point with band energies, 2 runs (8 atoms, 128 k-points, bands at 213 k-points): 3.7 to 6.7 min each on 4 vCPUs (Intel Xeon).", "BoltzTraP2, band interpolation and Boltzmann transport, 3 runs (8 atoms, 6 bands): from 20 s to 30 s (both of those: 809 irreducible k-points) on 4 vCPUs (AMD EPYC), summing to 72 s.", "BoltzTraP2, band interpolation and search for valleys (8 atoms, 6 bands, 389 irreducible k-points): 13 s on 4 vCPUs (AMD EPYC).", "Together these used 77 vCPU-minutes."]}}